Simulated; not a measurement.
{"formula": "CeEuAgTe3", "space_group": "Cmcm", "property": "band gap", "method": {"name": "HSE06, without phonons or spin–orbit coupling", "program": "our DFT code", "known_error": "In our tests on three rock-salt chalcogenides of divalent europium, HSE06's gap was 1 to 1.5 eV narrower than the measured one, and we have no test on its other compounds."}, "notes": ["The least direct gap is taken within one spin.", "With divalent europium this gap depends on the code: VASP's is usually about 0.3 eV narrower than our DFT code's.", "Spin–orbit coupling, which is left out, may narrow this gap.", "In our tests on 257 tellurides, it took 0.2 eV off the gap in the median, and up to 0.6.", "HSE06 with spin–orbit coupling isn't set up here for magnets.", "Coordinates of k are in the reciprocal axes of the conventional cell.", "The remaining notes are on the crystal's structure and ground state.", "r²SCAN leaves the 4f electron of trivalent Ce at the Fermi level, which can make an insulator a metal. A partly filled 4f shell has several states in r²SCAN, and a calculation can end in one that is up to 0.1 eV per atom above the lowest. r²SCAN can make the volume of a compound of divalent Eu 5% too small.", "r²SCAN puts europium's filled 4f states too high, so the real gap may be much wider than r²SCAN's.", "The ground state's two gaps alone don't show whether spin–orbit coupling has inverted the bands.", "r²SCAN+rVV10 can choose the wrong magnetic order, or give one to a crystal that really has none."], "caution": "The crystal's structure or ground state is in some doubt; see the notes after the results.", "structure": {"cell": {"a": 4.45, "b": 14.597, "c": 11.62}, "sites": [["Ag", "4c", 0, 0.4752, 0.25], ["Ce", "4a", 0, 0, 0], ["Eu", "4c", 0, 0.7594, 0.25], ["Te", "4c", 0, 0.0937, 0.25], ["Te", "8f", 0, 0.3521, 0.0664]], "relaxed_in": "r²SCAN+rVV10", "starting_structure": "a calculated one from the Open Quantum Materials Database"}, "values": {"band_gap_eV": 1.35, "gap_type": "indirect", "valence_top_at": "Γ", "conduction_bottom_at": "zone-boundary point k = (0, 1, 0)", "least_direct_gap_eV": 1.52, "least_direct_gap_at": "zone-boundary point k = (0, 1, 0)", "band_gap_with_spin_orbit_eV": null}, "ground_state": {"method": "r²SCAN+rVV10", "program": "our DFT code", "energy_above_hull_meV_per_atom": 10, "band_gap_eV": 0.36, "band_gap_with_spin_orbit_eV": 0.14, "magnetic_order": "ferromagnetic", "kind_of_order_is_decided_in_this_method": false}, "notes_on_the_results": {"notes": ["Both edges belong to the majority spin.", "The remaining notes are on the crystal's structure and ground state.", "The magnetic order is undecided, since the states that were compared may fill their orbitals differently.", "A run with spin–orbit coupling can settle in several states, so it was started both afresh and from the saved density of a run without the coupling. The start from the density gives the values with the coupling, since it ended 159 meV per Ce atom below the fresh start, which had a gap of 0.12 eV. These starts can't rule out a still lower state. Each run that read the density was on our DFT code, and its time includes a repeat of the run that saved it."]}, "run_times": {"this_property": ["Our DFT code, HSE06 single point with band energies (12 atoms, 24 k-points, bands at 7 k-points, spin-polarised): 40 min on 16 vCPUs (Intel Xeon)."]}}